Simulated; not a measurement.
{"formula": "HfTi3O8", "space_group": "P-1", "property": "doping limits", "method": {"name": "r²SCAN supercells of the charged native defects, at one k-point, corrected for their size, and set against HSE06's band edges", "program": "VASP 6.6.1, with our DFT code for the band edges and the permittivity, and pydefect 0.10.1 for the correction", "known_error": "Where two crystals' limits differed by 0.75 eV or more, the one with the lower value had reached the higher measured carrier density in 26 of 26 p-type pairs, mostly against three oxides, and 36 of 47 n-type ones, and in wide gaps the limits can be too hopeful by 0.7 eV or more."}, "notes": ["The limits are from vacancies of Hf, Ti and O; interstitial Hf, Ti and O; the antisites O on Hf, O on Ti, Hf on O and Ti on O. Of the sites of O, only three were calculated. Net charges are in brackets, with any spin. With its electrons paired, each is taken at its usual charges, or, if it has none, at growing charges of both signs, up to one that is too great for it, and beyond 4 only as far as its ions' full charges lead. Unpaired electrons are tried where one of those states has a level for them. A listed state needn't be the defect's stable one anywhere in the gap, and at a high charge may include carriers that the host traps beside it. The supercell has 96 atoms, and its images lie 10.3 Å apart. There, at one mean-value k-point, away from Γ, VASP relaxed 111 defect structures with PBEsol, and then, with r²SCAN, each defect's best at each charge that it held. A relaxation stops, often at its first step in the second functional, once it is predicted to gain under 4 meV more in the first or 8 meV in the second, and that gain is counted. One that runs out of steps may have up to 50 meV left. The size correction (after Kumagai and Oba) uses a static permittivity of 20 to 37 by axis.", "A limit is the Fermi level at which the first of these native defects costs nothing, and says nothing of whether a dopant dissolves or is shallow.", "The remaining notes are on the crystal's structure and ground state.", "The gap in r²SCAN is typically 20 to 30% too narrow, by our tests."], "caution": "Some of these results are doubtful; see the notes after them.", "structure": {"cell": {"a": 4.891, "b": 5.16, "c": 9.853, "alpha": 91.16, "beta": 90.99, "gamma": 99.23}, "sites": [["Hf", "2i", 0.2148, 0.2923, 0.228], ["Ti", "2i", 0.2172, 0.2761, 0.7245], ["Ti", "2i", 0.2349, 0.7904, 0.5234], ["Ti", "2i", 0.2372, 0.7901, 0.0265], ["O", "2i", 0.0377, 0.0412, 0.3764], ["O", "2i", 0.0461, 0.0427, 0.8702], ["O", "2i", 0.0598, 0.5562, 0.3781], ["O", "2i", 0.0687, 0.5327, 0.881], ["O", "2i", 0.4231, 0.6312, 0.6524], ["O", "2i", 0.4411, 0.1368, 0.5934], ["O", "2i", 0.4409, 0.6567, 0.1605], ["O", "2i", 0.4441, 0.1448, 0.0863]], "relaxed_in": "r²SCAN", "starting_structure": "an ordered model of a disordered alloy, made by putting other elements into a structure from the Materials Project or the Crystallography Open Database and relaxing it with the learned potential PET-OMat"}, "values": {"host_band_gap_eV": 4.06, "p_type_limit_above_valence_band_eV": null, "n_type_limit_below_conduction_band_eV": -0.32, "growth_for_these_limits": "the best for each doping", "are_only_lower_bounds": true}, "ground_state": {"method": "r²SCAN", "program": "our DFT code", "energy_above_hull_meV_per_atom": 50, "magnetic_order": "none"}, "notes_on_the_results": {"notes": ["Aligned by the mean electrostatic potential, HSE06's valence-band top lies 0.63 eV below r²SCAN's, and its conduction-band bottom 0.57 eV above r²SCAN's, whose gap is 2.85 eV with the supercell's settings. These values leave out spin–orbit coupling, which hardly changes the ground state's gap. HSE06 can make a gap this wide too narrow, and both limits too hopeful. In our tests the limits were up to 0.7 eV too hopeful in main-group oxides and nitrides, and the gaps fell shortest in salts, while those of titanates and a tantalate were about right. The chemical potentials are bounded by the crystal's competing phases, calculated in our DFT code with r²SCAN at 0 K, and by O₂ at 1000 K and 1 bar, with free energies from CODATA and the NIST-JANAF tables. Any lower form of its own formula is ignored. These energies put the crystal 50 meV per atom above its competing phases of other formulas, so it is taken as level with them, which narrows the chemical potentials' range or fixes them.", "p-type limit: not settled, since the atoms didn't settle around one form of Ti on O (6+), which might pin first. The structures that did settle put it at 1.16 eV or more, counted from the valence-band top into the gap. With the Fermi level at that value, the O vacancy (2+) costs nothing. This is with chemical potentials, counted from the elements at 0 K, of −9.21 eV for Hf, −7.78 eV for Ti and −1.10 eV for O, in equilibrium with O₂ gas at 1000 K and 1 bar, solid HfO₂ from the Materials Project and solid TiO₂ from the Materials Project.", "In that growth, with the Fermi level at the valence-band top, the formation energies, in the order in which the donors would pin it, are −2.31 eV for the O vacancy (2+), −6.40 eV for Ti on O (6+), −4.24 eV for interstitial Ti (4+), −5.23 eV for Hf on O (6+), −3.16 eV for interstitial Hf (4+), −3.73 eV for Ti on O (5+, spin 1/2), −1.84 eV for interstitial Ti (3+, spin 1/2), −1.66 eV for Hf on O (5+, spin 1/2), −0.89 eV for Ti on O (4+, spin 1), 1.24 eV for Hf on O (4+), 2.23 eV for Ti on O (3+, spin 1/2), 0.85 eV for the O vacancy (+, spin 1/2), 4.50 eV for O on Ti (4+, spin 1), 4.34 eV for Hf on O (3+, spin 1/2), 5.12 eV for O on Ti (3+, spin 1/2), 6.18 eV for O on Hf (3+, spin 1/2), 5.39 eV for Ti on O (2+), 6.41 eV for O on Hf (2+), 6.53 eV for O on Ti (2+), 7.54 eV for Hf on O (2+), 6.77 eV for O on Hf (+, spin 1/2) and 7.03 eV for O on Ti (+, spin 1/2). Around the O vacancy (2+), its 2 nearest Ti (at first 1.84 to 2.09 Å away) move about 0.25 Å outwards, and its nearest Hf (at first 2.09 Å away) moves about 0.15 Å outwards.", "n-type limit: −0.32 eV, counted from the conduction-band bottom into the gap, and so inside the band. Only with the Fermi level there would the Ti vacancy (4−) cost nothing. In a gap this wide, the error in that edge leaves it open whether n-type doping is hindered. This is with chemical potentials, counted from the elements at 0 K, of −3.40 eV for Hf, −1.98 eV for Ti and −4.00 eV for O, in equilibrium with solid HfO₂ from the Materials Project, solid TiO₂ from the Materials Project and solid Ti₅O₉.", "In that growth, with the Fermi level at the conduction-band bottom, the formation energies, in the order in which the acceptors would pin it, are 1.29 eV for the Ti vacancy (4−), 2.01 eV for the Hf vacancy (4−), 5.01 eV for O on Ti (6−), 2.07 eV for interstitial O (2−), 6.55 eV for O on Ti (5−, spin 1/2), 4.04 eV for the Ti vacancy (3−, spin 1/2), 4.83 eV for the Hf vacancy (3−, spin 1/2), 7.04 eV for O on Ti (4−), 7.84 eV for O on Hf (4−), 9.37 eV for O on Ti (3−, spin 1/2), 9.77 eV for O on Hf (3−, spin 1/2), 4.33 eV for interstitial O (−, spin 1/2), 10.64 eV for O on Ti (2−), 11.11 eV for O on Hf (2−), 13.18 eV for O on Ti (−, spin 1/2) and 13.52 eV for O on Hf (−, spin 1/2). Around the Ti vacancy (4−), its 7 nearest O (at first 1.91 to 2.22 Å away) move about 0.2 Å outwards.", "O on Hf (4+) and O on Ti (5+) are left out, since each doesn't hold that charge here, and takes electrons from the valence band or from distant atoms. O on Hf (6−), O on Hf (5−), Hf on O (2−), Hf on O (−), Ti on O (2−) and Ti on O (−) are left out, since each doesn't hold that charge here, and gives electrons to the conduction band or to distant atoms. Whether a defect holds a charge was tested only in PBEsol or r²SCAN, so a state that is left out might be held with the Fermi level between r²SCAN's band edge and HSE06's. The n-type limit lies beyond r²SCAN's own band edge, so such a state could pin the Fermi level sooner. Ti on Hf wasn't calculated, being neutral at the ions' usual charges. But such an added ion may take another charge, so a limit may be too hopeful.", "A self-trapped electron in the perfect crystal, which isn't counted here, costs nothing with the Fermi level 0.32 eV below the conduction-band bottom, so by this method it pins the Fermi level there first."]}, "run_times": {"this_property": ["Our DFT code, r²SCAN single point (24 atoms, 40 k-points): 13 s on 4 vCPUs (AMD EPYC).", "Our DFT code, HSE06 single point with band energies (24 atoms, 50 k-points, bands at 5 k-points): 3.5 min on 16 vCPUs (AMD EPYC).", "Our DFT code, r²SCAN single point with band energies (24 atoms, 96 k-points, bands at 4 k-points): 9 s on 16 vCPUs (AMD EPYC).", "Our DFT code, r²SCAN DFPT Γ-point phonons, permittivity and Born charges with their ground state (24 atoms, 64 k-points, 64-point k-mesh for the density and further k-points of its own for the field's response): 1.7 min on 16 vCPUs (AMD EPYC).", "pydefect, finite-size charge corrections, 151 runs: 2 to 4 s each on 4 vCPUs, summing to 5.7 min.", "Its runs, timed or not, include those on the perfect crystal, and any on an element, but not those behind its hull of competing phases."]}}